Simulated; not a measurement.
{"formula": "Zr4MoNi", "space_group": "F-43m", "property": "electric field gradients and quadrupole couplings", "method": {"name": "r²SCAN", "program": "our DFT code", "known_error": "In our tests on 74 crystals, 83 quadrupole couplings of various elements lay typically 10% from the measured ones, and within 25% four times in five, though small ones can be far off."}, "notes": ["The gradients are for atoms at rest. Vzz is the tensor's principal value of largest size. A coupling is the size of eQVzz/h, for the isotope's tabulated quadrupole moment Q (Stone, IAEA, INDC(NDS)-0833, 2021). A site's number counts its element's sites in the structure's order.", "The gradient at Ni is less sure than the known error says. In our repeats of gradients over 0.3 × 10²¹ V/m² that passed our other checks, our DFT code's and VASP's sizes differed by over a quarter at 17 of 48 sites of Ni and 12 of 44 of Ir, against 4% of all others."], "caution": "Some of these results are doubtful; see the notes after them.", "structure": {"cell": {"a": 12.405}, "sites": [["Zr", "16e", 0.1012, 0.1012, 0.1012], ["Zr", "24f", 0.315, 0, 0], ["Zr", "24g", 0.5472, 0.25, 0.25], ["Mo", "16e", 0.3321, 0.3321, 0.3321], ["Ni", "16e", 0.8908, 0.8908, 0.8908]], "relaxed_in": "r²SCAN", "starting_structure": "a calculated one from the Materials Project"}, "values": {"sites": {"Zr1": {"Vzz_1e21_V_per_m2": 0.77, "asymmetry": 0.0, "isotope": "91Zr", "quadrupole_coupling_size_MHz": 3.26, "highest_NQR_line_MHz": 0.978}, "Zr2": {"Vzz_1e21_V_per_m2": -4.78, "asymmetry": 0.2, "isotope": "91Zr", "quadrupole_coupling_size_MHz": 20.3, "highest_NQR_line_MHz": 6.05}, "Zr3": {"Vzz_1e21_V_per_m2": -6.28, "asymmetry": 0.61, "isotope": "91Zr", "quadrupole_coupling_size_MHz": 26.7, "highest_NQR_line_MHz": 7.54}, "Mo": {"Vzz_1e21_V_per_m2": 1.39, "asymmetry": 0.0, "Vzz_axis": "along ⟨111⟩", "isotope": "95Mo", "quadrupole_coupling_size_MHz": 0.74, "highest_NQR_line_MHz": 0.222}, "Ni": {"Vzz_1e21_V_per_m2": 7.33, "asymmetry": 0.0, "isotope": "61Ni", "quadrupole_coupling_size_MHz": 28.7, "highest_NQR_line_MHz": 14.3}}}, "ground_state": {"method": "r²SCAN", "program": "our DFT code", "energy_above_hull_meV_per_atom": 0, "magnetic_order": "none"}, "notes_on_the_results": {"notes": ["Among the atoms of Mo, Vzz lies along 4 different directions.", "By Löwdin's projections, Mo's d orbitals hold 5.47 electrons, and dxy + dx²−y² − (dxz + dyz)/2 − dz² is +0.04, with z along the axis of Vzz. These counts move charge from anions to cations, so they compare only between sites with like neighbours, and to about 0.03 electron. A positive imbalance makes Vzz more positive, but uneven p orbitals, which aren't counted, often outweigh it.", "At Zr1, Zr2, Zr3 and Ni, a coarser mesh of k-points may change the gradient by up to a quarter, or by 0.04 × 10²¹ V/m² where it is small."]}, "run_times": {"this_property": ["Our DFT code, r²SCAN single point with electric field gradients (24 atoms, 432 k-points): 44 s on 16 vCPUs (Intel Xeon).", "Our DFT code, r²SCAN single point with electric field gradients (24 atoms, 6×6×6 k-mesh): 1.7 min on 4 vCPUs (Intel Xeon).", "Our DFT code, r²SCAN single point (24 atoms, 6×6×6 k-mesh): 92 s on 4 vCPUs (Intel Xeon).", "Together these used 25 vCPU-minutes."]}}